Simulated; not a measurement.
{"formula": "Mg2GeSe4", "space_group": "Pnma", "property": "band gap", "method": {"name": "HSE06, without phonons or spin–orbit coupling, but for the values that name the coupling", "program": "dft", "known_error": "In our tests on 150 semiconductors to which it gave 1 to 4 eV, HSE06 missed the measured gap by 0.3 eV on average, and was up to about 1 eV too narrow in ionic ones."}, "notes": ["HSE06's band edges were sought on its k-mesh, at points where the ground state's bands lie at or near their edges, and where its own levels pointed to a narrower gap. So a place that symmetry doesn't fix is usually taken from those bands, and is only rough.", "In our tests on 16 gaps under 4 eV, HSE06 with the coupling was 0.2 eV narrower than measured on average, and it can be 1 eV narrower in an ionic crystal.", "Coordinates of k are in the reciprocal axes of the conventional cell."], "caution": "The crystal's structure or ground state is in some doubt; see the notes after the results.", "structure": {"cell": {"a": 13.503, "b": 7.856, "c": 6.341}, "sites": [["Mg", "4a", 0, 0, 0], ["Mg", "4c", 0.2312, 0.25, 0.4968], ["Ge", "4c", 0.4116, 0.25, 0.9108], ["Se", "4c", 0.0709, 0.25, 0.748], ["Se", "4c", 0.4073, 0.25, 0.2787], ["Se", "8d", 0.168, 0.5157, 0.2458]], "relaxed_in": "r²SCAN", "starting_structure": "a calculated one from the Materials Project"}, "values": {"band_gap_eV": 2.43, "gap_type": "indirect", "valence_top_at": "Γ", "conduction_bottom_at": "near k = (0, 0, 0.33)", "least_direct_gap_eV": 2.57, "least_direct_gap_at": "near k = (0, 0, 0.3)", "band_gap_with_spin_orbit_eV": 2.36}, "measured": ["Measured: band gap 2.02 eV (orthorhombic, single crystal)."], "ground_state": {"method": "r²SCAN", "program": "dft", "energy_above_hull_meV_per_atom": 0, "band_gap_eV": 1.87, "magnetic_order": "none"}, "notes_on_the_results": {"notes": ["The gap with spin–orbit coupling is HSE06's, less the 0.07 eV that the coupling takes from the gap in r²SCAN on this structure.", "The remaining notes are on the crystal's structure and ground state.", "Learned potentials relaxed some other structures of this formula and put them higher, and DFT didn't calculate them, so one may still be lower."]}, "run_times": {"this_property": ["HSE06 single point with band energies (28 atoms, 18 k-points, bands at 1 k-point): 41 s on 32 vCPUs (AMD EPYC).", "r²SCAN+SOC single point with band energies (28 atoms, 18 k-points, with a search for the band edges over many further k-points): 31 s on 16 vCPUs (AMD EPYC).", "Together these used 30 vCPU-minutes.", "Of these, the runs added for a study of the band edges with spin–orbit coupling (methods run: r²SCAN+SOC) used 8.3 vCPU-minutes.", "A calculation may also rest on runs that weren't added for it."]}}